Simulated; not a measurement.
{"formula": "TlCu2TcCl8", "space_group": "P-1", "property": "refractive index and optical absorption", "method": {"name": "r²SCAN+rVV10 by independent particles, moved to HSE06's gap, without excitons, local fields, phonons or spin–orbit coupling", "program": "dft", "known_error": "We have no test on magnets, and in our tests on 54 other crystals with direct gaps over 1.2 eV, it missed the refractive index measured below the gap by 3% on average."}, "notes": ["Spin–orbit coupling, which is left out, may change the gap and this spectrum.", "The onsets share the error of HSE06's gap. In our tests on 44 magnetic insulators of 3d metals, HSE06 missed the measured gap, mostly an edge of absorption, by 0.7 eV on average, and was usually too wide.", "The remaining notes are on the crystal's structure and ground state.", "r²SCAN binds monovalent Cu in halides too weakly against divalent Cu and the metal, by 0.3 to 0.5 eV for each Cu atom in our tests against measurement. So it makes the real CuCl, CuBr and CuI unstable, and halides with less Cu too stable.", "Without a U, the gap in r²SCAN+rVV10 of a compound with moments on an open d shell can be several times too narrow.", "r²SCAN+rVV10 can choose the wrong magnetic order, or give one to a crystal that really has none."], "caution": "Some of these results are doubtful; see the notes after them.", "values": {"refractive_index_at_long_wavelengths": 2.4, "electronic_permittivity": 5.74, "refractive_index_at_589_nm": 2.38, "refractive_index_at_589_nm_by_polarisation": {"at 14° from b": 2.16, "at 36° from c": 2.35, "at 17° from a": 2.61}, "birefringence_at_long_wavelengths": 0.472, "birefringence_at_589_nm": 0.441, "abbe_number": null, "onset_of_direct_absorption_at_1_per_μm_eV": 0.98, "onset_above_band_gap_eV": 0.01, "onset_of_direct_absorption_at_10_per_μm_eV": 1.05, "direct_absorption_at_589_nm_per_μm": 2.9, "efficiency_of_an_ideal_solar_cell_0.5_μm_thick_by_direct_absorption_percent": 29.7}, "structure": {"cell": {"a": 5.975, "b": 6.436, "c": 8.052, "alpha": 73.9, "beta": 80.59, "gamma": 84.91}, "sites": [["Tl", "1a", 0, 0, 0], ["Cu", "2i", 0.4826, 0.5204, 0.8111], ["Tc", "1g", 0, 0.5, 0.5], ["Cl", "2i", 0.085, 0.5224, 0.7743], ["Cl", "2i", 0.167, 0.8295, 0.3639], ["Cl", "2i", 0.3506, 0.3051, 0.4558], ["Cl", "2i", 0.5147, 0.7679, 0.9614]], "relaxed_in": "r²SCAN+rVV10", "starting_structure": "a calculated one from the Alexandria database"}, "ground_state": {"method": "r²SCAN+rVV10", "program": "dft", "energy_above_hull_meV_per_atom": 41, "magnetic_order": "antiferromagnetic"}, "notes_on_the_results": {"notes": ["Every transition is moved up by 0.60 eV, which makes the least direct gap 0.98 eV, as in HSE06. That is also its band gap, to within 0.02 eV.", "The transition across r²SCAN+rVV10's least direct gap is weak: its Kane energy 2|p|²/m is 0.06 eV, as a mean over polarisations. No transition at that point up to 3.0 eV higher has a mean Kane energy of 1 eV. But absorption is strong just above that gap, so the transition across the least direct gap doesn't describe the edge.", "Some polarisation reaches 1 per μm at 0.98 eV, and at 1.09 eV all of them do, a spread of 0.12 eV. The first polarisation lies nearly perpendicular to the ab plane and the last nearly perpendicular to the ac plane, 85° apart.", "Up to 8 eV, the mean ε₂, smoothed by 0.1 eV, has 6 peaks, of which the lowest in energy and the most prominent are 4.7 at 1.1 eV, 2.5 at 4.0 eV, 3.7 at 6.1 eV and 3.8 at 7.6 eV.", "Light of 589 nm lies above the direct gap, so the index there is the real part of a complex one, which we haven't tested and which can change fast with the wavelength. The mean index doesn't rise from 656 nm to 486, where it is 2.23 and 2.10, so it has no Abbe number.", "Sunlight (AM1.5G) offers 50.3 mA/cm² above the band gap of 0.96 eV, of which a film 500 nm thick on a mirror, with no reflection at its front, absorbs 47.9. With only the radiative loss of a perfect absorber with that gap, a film's efficiency would be 29.7%. That is as uncertain as the absorption near the edge.", "The shift exceeds the gap that it corrects, so the strength of the absorption near the edge is uncertain. Where that absorption is strong, the index is uncertain too, even at long wavelengths. In a magnet one shift for all transitions is crude, and those within an ion's own shell, which colour many such crystals, are missing. With Tl, spin–orbit coupling could lower the edge by anything from almost nothing to about 1.2 eV, and no value from this spectrum is corrected for that. If p, d or f levels of Tl form a band edge, spin–orbit coupling mixes them, which can brighten a weak or forbidden transition, though not one that parity forbids, and can shrink the spread between polarisations."]}, "run_times": {"this_property": ["HSE06 single point with band energies, 2 runs (24 atoms, 18 k-points, bands at 6 k-points, spin-polarised): 66 to 81 s each on 32 vCPUs (Intel Xeon).", "PBEsol+U single point, 6 runs (24 atoms, 8 k-points, spin-polarised): 14 to 26 s each on 4 vCPUs (Intel Xeon), summing to 2.1 min.", "PBEsol+U search for the lowest filling of the orbitals (24 atoms, 8 k-points, spin-polarised, light settings): 19 s on 4 vCPUs (Intel Xeon).", "r²SCAN+rVV10 single point with independent-particle optics (24 atoms, 180 k-points, 239 bands, k·p interpolation between the k-points, spin-polarised): 8.0 min on 16 vCPUs (Intel Xeon).", "r²SCAN+rVV10 single point with independent-particle optics (24 atoms, 180 k-points, 1 k-point for the optics, 40 empty bands, spin-polarised): 7.5 min on 16 vCPUs (Intel Xeon).", "Together these used 5.6 vCPU-hours."]}}